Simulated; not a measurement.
{"formula": "Pt2AuZn", "space_group": "P4/mmm", "property": "optical response and colour of a metal", "method": {"name": "r²SCAN", "program": "dft", "known_error": "In our tests on 21 metals, its reflectance near 633 nm missed the measured one by 4 percentage points in the median, but by 19 to 28 in copper, TiN and AuAl₂, and in an earlier test by 38 in VN."}, "notes": ["The spectrum is that of independent particles, without local fields or spin–orbit coupling. The free electrons' damping isn't calculated, but taken as 0.1 eV. The transitions between bands are smeared by 0.1 eV, and their lifetimes, which would smooth peaks and dips, are left out.", "A reflectance is a flat surface's at normal incidence, and the colour is that of its mirror reflection in daylight. They and ε are means over polarisations. The film is free-standing and has that mean ε, and the sunlight is AM1.5G. The sphere is far smaller than the wavelength, and a value for a range is a mean over photon energy.", "r²SCAN puts the filled d bands of Au too high, so any transitions from them begin too low, in a true metal by some tenths of an eV.", "The lowest plasmon is taken as the first energy at which ε₁ rises through zero with an ε₂ under 2, or under 5 if that zero is sharp."], "values": {"unscreened_plasma_energy_of_free_electrons_eV": 7.4, "least_unscreened_plasma_energy_over_polarisations_eV": 7.15, "polarisation_of_plasmon_and_onset": "none, as they are those of the mean ε", "lowest_plasmon_eV": null, "interband_onset_eV": null, "reflectance_percent": {"450 nm": 55, "550 nm": 60, "633 nm": 57, "650 nm": 57}, "permittivity_at_633_nm": {"ε1": -4.1, "ε2": 17}, "interband_ε2": {"0.5 eV": 30, "0.75 eV": 21, "1 eV": 18, "1.25 eV": 15, "1.5 eV": 13, "2 eV": 17, "3 eV": 11, "5 eV": 5.5}, "plasmonic_quality_−ε1/ε2_at_633_nm": 0.24, "colour_CIELAB": {"L*": 81, "a*": -4, "b*": 3, "C*": 5}, "sunlight_absorbed_by_an_opaque_piece_percent": 32, "daylight_through_a_10_nm_film_percent": 24, "width_of_hyperbolic_range_eV": 0.0, "absorption_of_a_small_sphere_in_water_um2_per_um3": {"400 to 700 nm": 19, "700 to 1350 nm": 5.5}, "mean_interband_ε2_from_800_to_2500_nm": 19}, "structure": {"cell": {"a": 2.851, "c": 7.505}, "sites": [["Pt", "2g", 0, 0, 0.2747], ["Au", "1c", 0.5, 0.5, 0], ["Zn", "1d", 0.5, 0.5, 0.5]], "relaxed_in": "r²SCAN", "starting_structure": "a calculated one, made by putting other elements into a structure from the Materials Project or the Crystallography Open Database and relaxing it with the learned potential PET-OMat"}, "ground_state": {"method": "r²SCAN", "program": "dft", "energy_above_hull_meV_per_atom": 34, "magnetic_order": "none"}, "notes_on_the_results": {"notes": ["The free electrons' plasma energy is 7.40 eV (7.5 across c and 7.1 along c). The mean ε₁ first rises through zero at 4.82 eV, but with an ε₂ of 5.7 that is too damped to count as a plasmon. The mean ε has no plasmon up to 24 eV.", "Up to 8 eV, the mean ε₂ of the transitions between bands has a local peak of 18 at 2.2 eV. It is already over 1 at 0.3 eV, the lowest energy that is looked at, so no onset is given.", "At 633 nm, depending on the polarisation, it reflects 55% across c and 60% along c, a contrast of 5 points.", "The absorption of a small sphere of it in water has no strong, clear peak between 0.5 and 5 eV, but rises to 66 μm² per μm³ by 5 eV. The sphere's plasmon needs ε₁ near −3.5 and a small ε₂.", "From 4.70 eV to 4.90 eV, ε₁ is negative for one polarisation and positive for another. But to count as hyperbolic it has to be larger in size than ε₂ in both, and no such range is 0.05 eV wide. Within that stretch it comes nearest at 4.78 eV, where ε is −0.17 + 5.8i across c and 0.17 + 5.7i along c."]}, "run_times": {"this_property": ["r²SCAN single point with independent-particle optics (4 atoms, 968 k-points, 484-point k-mesh for the optics, 65 bands, k·p interpolation between the k-points): 48 s on 4 vCPUs (AMD EPYC)."]}}